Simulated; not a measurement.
{"formula": "BaPdPtO6", "space_group": "P312", "property": "Bader charges", "method": {"name": "r²SCAN, with Bader's analysis of the density", "program": "our DFT code", "known_error": "In our tests on over 100 crystals, our DFT code's and VASP's mean charges of an element differed by 0.01 e in the median, and by about 0.3 e at most, in perchlorates, where our DFT code's match a calculation with all the electrons."}, "notes": ["A Bader charge is not an oxidation state: in a salt it's usually smaller, and in an alloy it also counts how the atoms share the space.", "Our own script averages the atoms' charges, and gives any maximum of the density on a bond between two like atoms of a non-metal or metalloid to those atoms.", "The values leave out spin–orbit coupling.", "The remaining notes are on the crystal's structure and ground state.", "With spin–orbit coupling a gap in r²SCAN is usually too narrow, so it needn't be nearer the real one than the gap without.", "The magnetic orders were compared without spin–orbit coupling, which is strong on Pt, and can change which is lowest.", "r²SCAN can choose the wrong magnetic order, or give one to a crystal that really has none."], "caution": "The crystal's structure or ground state is in some doubt; see the notes after the results.", "structure": {"cell": {"a": 5.233, "c": 5.756}, "sites": [["Ba", "1a", 0, 0, 0], ["Pd", "1d", "1/3", "2/3", 0.5], ["Pt", "1f", "2/3", "1/3", 0.5], ["O", "6l", 0.3798, 0.0034, 0.6896]], "relaxed_in": "r²SCAN", "starting_structure": "a calculated one from the Alexandria database"}, "values": {"mean_charges_e": {"Ba": 1.71, "Pd": 1.58, "Pt": 1.92, "O": -0.87}, "mean_basin_volumes_Å3": {"Ba": 25.8, "Pd": 10.8, "Pt": 11.7, "O": 14.6}}, "ground_state": {"method": "r²SCAN", "program": "our DFT code", "energy_above_hull_meV_per_atom": 85, "magnetic_order": "antiferromagnetic"}, "notes_on_the_results": {"notes": ["The remaining notes are on the crystal's structure and ground state.", "Without a U, the gap in r²SCAN of a compound with moments on an open d shell can be several times too narrow."]}, "run_times": {"this_property": ["Our DFT code, r²SCAN single point with Bader charges (18 atoms, 196 k-points, spin-polarised): 28 s on 16 vCPUs (AMD EPYC)."]}}